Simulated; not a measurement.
{"formula": "Sr2CaAlGe2", "space_group": "Ibam", "property": "Bader charges", "method": {"name": "r²SCAN, with Bader's analysis of the density", "program": "our DFT code", "known_error": "In our tests on over 100 crystals, our DFT code's and VASP's mean charges of an element differed by 0.01 e in the median, and by about 0.3 e at most, in perchlorates, where our DFT code's match a calculation with all the electrons."}, "notes": ["A Bader charge is not an oxidation state: in a salt it's usually smaller, and in an alloy it also counts how the atoms share the space.", "Our own script averages the atoms' charges, and gives any maximum of the density on a bond between two like atoms of a non-metal or metalloid to those atoms.", "Electrons between the atoms, as in an electride, count as an atom's unless the density has a maximum there."], "caution": "The crystal's structure or ground state is in some doubt; see the notes after the results.", "structure": {"cell": {"a": 7.535, "b": 13.826, "c": 6.696}, "sites": [["Sr", "8j", 0.1745, 0.3179, 0], ["Ca", "4a", 0, 0, 0.25], ["Al", "4b", 0.5, 0, 0.25], ["Ge", "8j", 0.2118, 0.5926, 0]], "relaxed_in": "r²SCAN", "starting_structure": "a calculated one from the Alexandria database"}, "values": {"mean_charges_e": {"Sr": 1.25, "Ca": 1.26, "Al": 1.18, "Ge": -2.47}, "mean_basin_volumes_Å3": {"Sr": 24.3, "Ca": 16.8, "Al": 12.8, "Ge": 48.1}}, "ground_state": {"method": "r²SCAN", "program": "our DFT code", "energy_above_hull_meV_per_atom": 117, "magnetic_order": "ferromagnetic", "kind_of_order_is_decided_in_this_method": false}, "notes_on_the_results": {"notes": ["The remaining notes are on the crystal's structure and ground state.", "The magnetic order is undecided, since a rougher run with opposed spins, which are slight within the atomic spheres, ended near or below parallel spins and wasn't followed up. DFT often gives a metal weak moments that the real one lacks, so this one's may not be real."]}, "run_times": {"this_property": ["Our DFT code, r²SCAN single point with Bader charges (12 atoms, 256 k-points, spin-polarised): 48 s on 16 vCPUs (AMD EPYC)."]}}